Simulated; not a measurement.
{"title": "Si₂H₅* → SiH₂* + SiH₃*, at neighbouring atoms of two dimers in one row (Si–Si₂H₅ and Si–H) on Si(001)-2×1", "sort": "decomposition of an adsorbed fragment", "process": "epitaxy on Si from the vapour, or its doping, pretreatment or contamination", "equation": "Si₂H₅* → SiH₂* + SiH₃*", "surface": "Si(001)-2×1: rows of dimers, eight to a cell. It is clean but for the reacting site. The site is neighbouring atoms of two dimers in one row (Si and Si), of which the first bears Si₂H₅ and the second H. In the equation, * marks a group on the surface.", "series": [{"series": "decomposition of an adsorbed fragment, as the site changes (reaction: Si₂H₅* → SiH₂* + SiH₃*; crystal: Si; face: (001)-2×1; cover of the other sites: none; other atom's group: H)", "what_changes": "the site", "here": "at neighbouring atoms of two dimers in one row (Si–Si₂H₅ and Si–H)"}, {"series": "decomposition of an adsorbed fragment, as the reaction changes (crystal: Si; face: (001)-2×1; cover of the other sites: none; site: neighbouring atoms of two dimers in one row; other atom's group: H)", "what_changes": "the reaction", "here": "Si₂H₅* → SiH₂* + SiH₃*, at neighbouring atoms of two dimers in one row (Si–Si₂H₅ and Si–H)"}, {"series": "decomposition of an adsorbed fragment, as the crystal changes (reaction: Si₂H₅* → SiH₂* + SiH₃*; face: (001)-2×1; cover of the other sites: none; site: neighbouring atoms of two dimers in one row; other atom's group: H)", "what_changes": "the crystal", "here": "Si, at neighbouring atoms of two dimers in one row (Si–Si₂H₅ and Si–H)"}], "method": {"slab": "The slab has 7 atomic layers, and was built at the bulk's r²SCAN+rVV10 lattice constants. Its lowest two layers are held, as is the underside's ending of H. The top's reconstruction and cover were chosen, and weren't tested against others. For this record DFT relaxed all but the 64 held atoms of the slab's 152 (Si₁₁₄H₃₈), in a periodic cell of 15.37 by 15.37 Å at 90° (2.36 nm²) that is 27.5 Å high.", "dft": "Plane-wave PAW DFT in our DFT code, with a cutoff of 510 eV (around which the plane waves fade out), the single k-point (0.25, 0.25), Gaussian smearing of 0.02 eV and a dipole correction. Structures were converged on r²SCAN+rVV10's own forces, to 0.03 eV/Å unless a doubt says otherwise, by our optimiser, in which a learned potential only chooses the next point. Each energy is then a single point with a search for lower electronic states, magnetic ones included. The values in HSE06-D3(BJ), rev-vdW-DF2 and RPBE are such single points on r²SCAN+rVV10's structures, and not those methods' own minima or saddles. RPBE has no dispersion term, so can put a state that dispersion binds, as it does a large adsorbed molecule, far too high.", "search": "Paths were searched with the potential PET-MAD (PET-MAD-S 1.6, learned from r²SCAN without spin), with D3(BJ) added. From 10 choices of reacting atoms it relaxed 112 poses with the bonds half made, tried to climb from 22 of them to saddles, and drove the bonds from 26 other starts, and found 5 paths, repeats included. The choices were of these sorts: the group's SiH₃ moves to a surface Si atom that is bonded to its site, and its Si atom bonds to a surface Si atom that is bonded to its site; the group's SiH₃ moves to a surface Si atom that is bonded to its site, and its Si atom bonds to a surface Si atom that is two bonds from its site; the group's SiH₃ moves to a surface Si atom that is bonded to its site, and its Si atom bonds to a surface Si atom that is three or more bonds from its site; the group's SiH₃ moves to a surface Si atom that is two bonds from its site, and its Si atom bonds to a surface Si atom that is bonded to its site; the group's SiH₃ moves to a surface Si atom that is two bonds from its site, and its Si atom bonds to a surface Si atom that is three or more bonds from its site; the group's SiH₃ moves to a surface Si atom that is three or more bonds from its site, and its Si atom bonds to a surface Si atom that is bonded to its site; the group's SiH₃ moves to a surface Si atom that is three or more bonds from its site, and its Si atom bonds to a surface Si atom that is two bonds from its site; the group's SiH₃ moves to a surface Si atom that is three or more bonds from its site, and its Si atom bonds to a surface Si atom that is three or more bonds from its site. 5 of the lowest paths were then tried in DFT. The record gives one that runs downhill from the gas if there is one, and otherwise the lowest, preferring those without side reactions. Each saddle has a negative curvature in DFT, and was followed down on both sides. A lower path, or another reaction altogether, may exist.", "zero_point_terms": "They are harmonic, from the vibrations of 15 atoms at and around the reacting bonds, with all the others held. Each is for r²SCAN+rVV10's own states, and needn't suit a method whose value is between others."}, "known_errors": ["This sort of step missed our check against measurements. Against a barrier that we estimated from the measured lifetime of SiH₃ on Si(001) and an assumed prefactor, with zero-point terms added and the lowest of our mechanisms, r²SCAN+rVV10 was 0.34 eV too low (36% of its size). On the same structures the error was 0.34 eV (37%) in HSE06-D3(BJ), 0.53 eV (56%) in rev-vdW-DF2, 0.40 eV (43%) in RPBE.", "In 94 random steps of this kind, a second search with two to four times the tries found a path more than 0.1 eV lower, or one with no barrier, in 6, where barriers averaged 1.0 eV. Six slower ones hadn't ended, and neither search can find a mechanism that wasn't among its routes.", "On our structures, mostly of non-metals, VASP's single points repeated 133 of r²SCAN+rVV10's barriers to 0.008 eV on average (1% of their mean size), and 159 reaction energies to 0.012 eV (1%). A finer k-mesh moved such values by under 0.01 eV on average (under 1%), and by 0.17 eV at most.", "Energies are electronic ones, extrapolated to no smearing, with no zero-point, thermal or entropy terms and no spin–orbit coupling. They hold for this slab and coverage, and the slab's size wasn't varied for this case."], "doubts": ["Some of these results are doubtful; see the notes after them."], "reacting_bonds": {"site_and_mechanism": "the group's SiH₃ moves to a surface Si atom that is three or more bonds from its site, and its Si atom bonds to a surface Si atom that is bonded to its site", "bonds_to_form": ["Si147–Si10", "Si146–Si12"], "bonds_to_break": ["Si146–Si147"]}, "outcome": "One saddle was found on the path.", "values": [{"quantity": "barrier", "definition": "The energy of the saddle less that of the surface before the step. The path itself starts 0.12 eV above the latter, and no barrier between those two was calculated.", "eV": {"r²SCAN+rVV10": 0.74, "HSE06-D3(BJ)": 0.85, "rev-vdW-DF2": 0.91, "RPBE": 1.11}, "agreement": "The slab's 3 methods with dispersion span 0.17 eV, or 23% of r²SCAN+rVV10's value.", "zero_point_term_to_add_eV": {"r²SCAN+rVV10": -0.06}}, {"quantity": "reverse barrier", "definition": "The energy of the saddle less that of the path's end.", "eV": {"r²SCAN+rVV10": 1.57, "HSE06-D3(BJ)": 1.59, "rev-vdW-DF2": 1.54, "RPBE": 1.69}, "agreement": "The slab's 3 methods with dispersion span 0.05 eV, or 3% of r²SCAN+rVV10's value.", "zero_point_term_to_add_eV": {"r²SCAN+rVV10": -0.06}}, {"quantity": "reaction energy", "definition": "The energy of the path's end less that of the surface before the step. It's negative where the step releases energy. The product is the minimum in which this path ends, and may not be the lowest.", "eV": {"r²SCAN+rVV10": -0.83, "HSE06-D3(BJ)": -0.74, "rev-vdW-DF2": -0.62, "RPBE": -0.57}, "agreement": "The slab's 3 methods with dispersion agree on the sign, and span 0.21 eV, or 25% of r²SCAN+rVV10's value. RPBE, without dispersion, has the same sign as r²SCAN+rVV10.", "zero_point_term_to_add_eV": {"r²SCAN+rVV10": 0.0}}, {"quantity": "reaction energy to the lowest product found", "definition": "The same equation's energy, to the lowest product of a separate search over sites and conformers, which a learned potential proposed and DFT relaxed. No path to that product was calculated. This case's series take this value. Its route or site, before it relaxed: the group's SiH₃ moves to a surface Si atom that is bonded to its site, and its Si atom bonds to a surface Si atom that is two bonds from its site. In it Si7 is bonded to Si23, Si8, Si19 and Si146; Si12 is bonded to Si147, Si24, Si28 and Si11; Si146 is bonded to H152, H151, Si11 and Si7; Si147 is bonded to H148, H149, H150 and Si12. Its total moment in r²SCAN+rVV10 is 2.0 μB, unlike that of the path's end.", "eV": {"r²SCAN+rVV10": -1.08, "HSE06-D3(BJ)": -1.02, "rev-vdW-DF2": -0.81, "RPBE": -0.71}, "agreement": "The slab's 3 methods with dispersion agree on the sign, and span 0.27 eV, or 25% of r²SCAN+rVV10's value. RPBE, without dispersion, has the same sign as r²SCAN+rVV10."}], "rate_constants": {"about": "log₁₀ of rates in s⁻¹ over one saddle at one site, by harmonic transition-state theory. Each takes its method's energies, and r²SCAN+rVV10's quantum vibrations of the atoms that the zero-point terms cover, with those under 50 cm⁻¹ raised to that. The spread is that of the methods with dispersion. It isn't the whole error, since tunnelling, other paths, anharmonic motion and the other atoms' entropy are left out. None is given where a barrier is too low for the theory, or from a molecule that the method binds by under 3kT. They haven't been checked against measurements, and aren't rates of growth or etching.", "tables": [{"of": "From the surface before the step over the saddle.", "rates": [{"celsius": 400, "log10_per_second": {"r²SCAN+rVV10": 7.4, "HSE06-D3(BJ)": 6.6, "rev-vdW-DF2": 6.1, "RPBE": 4.6}, "spread_in_decades": 1.3}, {"celsius": 600, "log10_per_second": {"r²SCAN+rVV10": 8.7, "HSE06-D3(BJ)": 8.0, "rev-vdW-DF2": 7.6, "RPBE": 6.5}, "spread_in_decades": 1.1}, {"celsius": 800, "log10_per_second": {"r²SCAN+rVV10": 9.4, "HSE06-D3(BJ)": 8.9, "rev-vdW-DF2": 8.6, "RPBE": 7.7}, "spread_in_decades": 0.8}, {"celsius": 1000, "log10_per_second": {"r²SCAN+rVV10": 10.0, "HSE06-D3(BJ)": 9.5, "rev-vdW-DF2": 9.3, "RPBE": 8.5}, "spread_in_decades": 0.7}]}, {"of": "Backwards from the path's end over the saddle.", "rates": [{"celsius": 400, "log10_per_second": {"r²SCAN+rVV10": 1.2, "HSE06-D3(BJ)": 1.0, "rev-vdW-DF2": 1.4, "RPBE": 0.3}, "spread_in_decades": 0.4}, {"celsius": 600, "log10_per_second": {"r²SCAN+rVV10": 3.8, "HSE06-D3(BJ)": 3.7, "rev-vdW-DF2": 4.0, "RPBE": 3.1}, "spread_in_decades": 0.3}, {"celsius": 800, "log10_per_second": {"r²SCAN+rVV10": 5.5, "HSE06-D3(BJ)": 5.4, "rev-vdW-DF2": 5.6, "RPBE": 4.9}, "spread_in_decades": 0.2}, {"celsius": 1000, "log10_per_second": {"r²SCAN+rVV10": 6.6, "HSE06-D3(BJ)": 6.5, "rev-vdW-DF2": 6.7, "RPBE": 6.2}, "spread_in_decades": 0.2}]}]}, "notes": ["HSE06-D3(BJ)'s values are less sure, since the program warned of the surface before the step, the saddle and the path's end (dispersion reference change)."], "states": {"about": "All of these are r²SCAN+rVV10's, unless a key names another method. An atom's number is its place in the cell, and a bonded neighbour is any atom within about 1.3 times the sum of the covalent radii, which at a saddle can be a mere contact. Energies count from the surface before the step, with any arriving gas far away. An imaginary wavenumber is from DFT's curvature along a direction that the optimiser's model gave, so its size is a lower limit. Stiff vibrations are the harmonic ones above 1300 cm⁻¹, of the atoms around the reacting bonds alone. Bader's charges are left out where their basins were doubtful, and on a slab with covalent bonds between like atoms, where their signs can mislead. Löwdin's are on another scale, and are too positive by the electrons that their orbitals miss, as their mean shows. Atoms' moments are Hirshfeld's. A slab's gap and edges are those of the whole thin slab at its k-points, surface states and underside included, so they aren't the material's own. Those points omit Γ, so they can overstate even the slab's gap, and serve only to compare states. The dipole is the whole cell's, and is positive where its positive end is on top.", "in_order": [{"state": "the surface before the step", "is": "a minimum", "energy_eV": 0.0, "lengths_Å": {"Si147–Si10": 6.97, "Si146–Si12": 3.9, "Si146–Si147": 2.34}, "stiff_vibrations_per_cm": [2176, 2179, 2197, 2206, 2215], "bonded_neighbours_Å": {"Si10": "Si9 2.34, Si22 2.39, Si26 2.39", "Si12": "Si24 2.34, Si28 2.35, Si11 2.40", "Si146": "H152 1.49, H151 1.49, Si147 2.34, Si11 2.34", "Si147": "H149 1.49, H148 1.49, H150 1.49, Si146 2.34"}, "loewdin_charges_e": {"Si10": -0.13, "Si12": 0.04, "Si146": 0.26, "Si147": 0.4, "mean of all atoms": 0.04}, "moments_muB": {"cell": 0.0, "Si16": -0.54, "Si12": 0.53}, "gap_eV": {"r²SCAN+rVV10": 0.57, "HSE06-D3(BJ)": 0.93}, "band_edges_from_the_vacuum_eV": {"r²SCAN+rVV10": {"highest_filled": -5.17, "lowest_empty": -4.6}, "HSE06-D3(BJ)": {"highest_filled": -5.33, "lowest_empty": -4.4}}, "dipole_e_Å": -0.16}, {"state": "the path's start", "is": "a minimum", "energy_eV": 0.12, "lengths_Å": {"Si147–Si10": 3.85, "Si146–Si12": 3.75, "Si146–Si147": 2.33}}, {"state": "the saddle", "is": "a saddle", "energy_eV": 0.74, "lengths_Å": {"Si147–Si10": 2.55, "Si146–Si12": 3.92, "Si146–Si147": 2.57}, "angles_deg": {"Si146–Si147–Si10": 151, "Si147–Si146–Si12": 133}, "imaginary_wavenumber_per_cm": 268, "stiff_vibrations_per_cm": [2048, 2120, 2174, 2201, 2233], "bonded_neighbours_Å": {"Si10": "Si22 2.36, Si26 2.36, Si9 2.40, Si147 2.55", "Si12": "Si24 2.34, Si28 2.35, Si11 2.39", "Si146": "H151 1.49, H152 1.49, Si11 2.34, Si147 2.57", "Si147": "H149 1.48, H148 1.50, H150 1.50, Si10 2.55, Si146 2.57"}, "loewdin_charges_e": {"Si10": 0.03, "Si12": 0.05, "Si146": 0.32, "Si147": 0.34, "mean of all atoms": 0.04}, "moments_muB": {"cell": 2.0, "Si9": 0.62, "Si12": 0.57, "Si16": -0.56, "Si146": 0.3}, "gap_eV": {"r²SCAN+rVV10": 0.5, "HSE06-D3(BJ)": 0.8}, "dipole_e_Å": -0.03}, {"state": "the path's end", "is": "a minimum", "energy_eV": -0.83, "lengths_Å": {"Si147–Si10": 2.35, "Si146–Si12": 2.32, "Si146–Si147": 5.43}, "stiff_vibrations_per_cm": [2190, 2191, 2202, 2218, 2221], "bonded_neighbours_Å": {"Si10": "Si147 2.35, Si22 2.36, Si26 2.36, Si9 2.39", "Si12": "Si146 2.32, Si24 2.33, Si28 2.34, Si11 2.44", "Si146": "H151 1.48, H152 1.48, Si12 2.32, Si11 2.32", "Si147": "H149 1.48, H148 1.49, H150 1.49, Si10 2.35"}, "loewdin_charges_e": {"Si10": 0.03, "Si12": -0.01, "Si146": 0.34, "Si147": 0.42, "mean of all atoms": 0.04}, "moments_muB": {"cell": 0.0, "Si16": -0.58, "Si9": 0.58}, "gap_eV": {"r²SCAN+rVV10": 0.63, "HSE06-D3(BJ)": 0.97}, "dipole_e_Å": -0.04}]}, "structures": {"about": "Positions in Å of the reacting groups and the atoms that hold them, with the vacuum along +z. The slab is periodic in its plane, so two bonded atoms may be printed a cell apart. The minima and saddles are r²SCAN+rVV10's.", "the path's start": "Si9 0.66 7.69 14.82; Si10 2.96 7.69 14.84; Si11 8.39 7.67 15.00; Si12 10.78 7.69 14.90; Si22 3.75 5.77 13.76; Si24 11.45 5.78 13.74; Si26 3.75 9.60 13.76; Si28 11.46 9.62 13.77; Si146 7.89 7.71 17.28; Si147 5.58 7.71 17.65; H148 4.99 6.49 17.04; H149 5.23 7.74 19.10; H150 5.00 8.91 17.00; H151 8.52 6.53 17.93; H152 8.49 8.95 17.86", "the saddle": "Si9 0.73 7.69 14.93; Si10 3.13 7.69 15.00; Si11 8.37 7.67 15.00; Si12 10.76 7.69 14.93; Si22 3.73 5.81 13.71; Si24 11.44 5.79 13.76; Si26 3.73 9.56 13.71; Si28 11.45 9.62 13.78; Si146 7.57 7.70 17.20; Si147 5.05 7.68 16.67; H148 5.44 6.34 16.14; H149 4.50 7.73 18.05; H150 5.47 8.99 16.07; H151 7.99 6.50 17.98; H152 7.96 8.94 17.92", "the path's end": "Si9 0.69 7.69 14.90; Si10 3.08 7.69 15.01; Si11 8.35 7.67 14.89; Si12 10.79 7.69 14.91; Si22 3.74 5.80 13.74; Si24 11.43 5.76 13.76; Si26 3.74 9.57 13.74; Si28 11.43 9.64 13.76; Si146 9.56 7.71 16.87; Si147 4.14 7.69 17.11; H148 4.96 6.46 17.25; H149 3.17 7.76 18.22; H150 5.04 8.87 17.19; H151 9.58 6.50 17.74; H152 9.58 8.97 17.65"}, "notes_on_the_results": {"doubts": ["In at least one state a bare dimer is flat, with opposed spins, where the clean face's are buckled. ", "The program warned of the electronic state or energy of the lowest product (changed order).", "The program warned of the lowest product in HSE06-D3(BJ) (dispersion reference change).", "The total spin changes between the path's start and the saddle. The crossing between the spin states wasn't calculated, and may lie higher or slow the step.", "The total spin changes between the saddle and the path's end. The crossing between the spin states wasn't calculated, and may lie higher or slow the step.", "DFT gives the saddle a second imaginary vibration, of 240i cm⁻¹, so it may be no true transition state."]}, "run_times": ["relaxations with the learned potential PET-MAD and D3(BJ) (152 atoms): 91 s on 8 vCPUs (Intel Xeon).", "r²SCAN+rVV10 relaxation in our DFT code, with the learned potential PET-MAD choosing the steps, 13 runs (152 atoms): 87 to 3,525 s each on 16 vCPUs (AMD EPYC, Intel Xeon).", "r²SCAN+rVV10 single point in our DFT code, with a search for lower electronic states, 16 runs (152 atoms): 269 to 1,149 s each on 16 vCPUs (AMD EPYC, Intel Xeon).", "search for the step's paths with the learned potential PET-MAD and D3(BJ) (152 atoms): 12,841 s on 16 vCPUs (AMD EPYC).", "r²SCAN+rVV10 search for saddles and their ends in our DFT code, with the learned potential PET-MAD choosing the steps (152 atoms): 4,417 s on 16 vCPUs (AMD EPYC).", "rev-vdW-DF2 single point in our DFT code, with a search for lower electronic states, 2 runs (152 atoms): 139 to 630 s each on 16 vCPUs (AMD EPYC, Intel Xeon).", "RPBE single point in our DFT code, with a search for lower electronic states, 2 runs (152 atoms): 99 to 554 s each on 16 vCPUs (AMD EPYC, Intel Xeon).", "HSE06-D3(BJ) single point in our DFT code, with a search for lower electronic states (152 atoms): 619 s on 16 vCPUs (AMD EPYC).", "rev-vdW-DF2 single points on 2 structures in our DFT code, with a search for lower electronic states (152 atoms): 477 s on 16 vCPUs (AMD EPYC).", "RPBE single points on 2 structures in our DFT code, with a search for lower electronic states (152 atoms): 811 s on 16 vCPUs (AMD EPYC 9755).", "HSE06-D3(BJ) single points on 2 structures in our DFT code, with a search for lower electronic states (152 atoms): 1,760 s on 16 vCPUs (AMD EPYC).", "r²SCAN+rVV10 force constants by finite differences in our DFT code, 3 runs (152 atoms): 5,788 to 8,518 s each on 16 vCPUs (Intel Xeon).", "search for the lowest product with the learned potential PET-MAD and D3(BJ) (152 atoms): 413 s on 16 vCPUs (AMD EPYC).", "HSE06-D3(BJ) single point in our DFT code, with a search for lower electronic states (152 atoms): 26 s on one H100."]}